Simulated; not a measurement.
{"material": "amorphous LaTaO₄ on GaN", "family": "amorphous insulators on GaN and silicon carbide", "design": {"channel": "GaN", "host": "Ta", "guest": "La", "share": 0.5, "nitrogen": 0}, "what": "one cell of amorphous LaTaO₄", "formula": "La16Ta16O64", "method": "Quenched from the melt with the learned potential PET-MAD, which also gave the vibrations, and relaxed with its cell in r²SCAN (our DFT code). The gap with vibrations is from one snapshot, so its difference from the gap at rest is noisy. A gap is at Γ. It passes over one filled level for every 20 anions, and up to as many empty ones that are spread over fewer than ten atoms. The optical permittivity is from r²SCAN in VASP.", "check_against_measurements": {"summary": "Barriers for holes were compared with 18 photoemission values from three groups, mostly of simple oxides on GaN. A change of insulator within one group's values was 0.63 eV off, against 1.03 eV for predicting no change, but among the metal oxides alone it was hardly better than predicting no change. Barriers for electrons failed the same check (1.6 eV off, no better than no change), and oxynitrides, the interface's own dipole and the other properties are unchecked.", "properties": {"barrier for holes": {"bar": "missed, with an error in a change of 0.63 eV, where 0.5 was allowed and predicting no change gives 1.03", "least_change_taken_as_resolved": "0.65 eV"}}, "failed": {"barrier for electrons": "an error in a change of 1.63 eV, against a bar of 0.50 and 1.60 for predicting no change"}}, "known_limit": "Against 12 measured cases on GaN and SiC, ten of this method's conduction edges were within about 0.8 eV, as often high as low. MgO's was about 3 eV too low, and that of an oxide of Al and Ti 1.5 eV too high. So a change in the barrier for electrons between insulators was no better than predicting none.", "caveats": ["By our own rule, a cell is partly crystallised if its cations' strongest Bragg peak is over half a perfect crystal's. Glassy ones have 0.15 to 0.4 of it, and some lie between.", "The hybrid's gaps of these glasses can miss those of real films by about 2 eV either way. Silica's is 9.9 eV against a measured 8.9 (Afanas'ev and Stesmans, 2000), and MgO's barriers on GaN are 2.3 eV for holes and 0.1 for electrons, against a measured 1.2 and 2.8 (Supardan and colleagues, 2019)."], "quench_ps": 13.8, "partly_crystallised": false, "density_g_cm3": 6.983, "optical_permittivity_zz": 4.051, "gap_ev": {"r2scan": 3.928, "hse06": 4.958, "dielectric_dependent_pbe0": 5.69, "dielectric_dependent_pbe0_with_vibrations": 5.764}, "cations": {"La": {"anions_around": 7.438, "median_bond_angstrom": 2.512}, "Ta": {"anions_around": 5.5, "median_bond_angstrom": 1.941}}, "largest_force_left_ev_angstrom": 0.038, "structure_from_learned_potential": {"lattice_angstrom": [[11.352, 0.0, 0.0], [0.0, 11.352, 0.0], [0.0, 0.0, 11.352]], "sites_fractional": [["La", 0.1161, 0.1176, 0.0004], ["O", 0.2064, 0.3031, 0.9464], ["O", 0.7829, 0.6446, 0.2772], ["O", 0.9988, 0.4074, 0.6573], ["La", 0.8705, 0.9555, 0.6051], ["Ta", 0.8592, 0.703, 0.41], ["Ta", 0.9317, 0.8458, 0.9545], ["Ta", 0.7583, 0.4532, 0.9809], ["O", 0.3152, 0.0828, 0.0944], ["O", 0.459, 0.1221, 0.2861], ["O", 0.8541, 0.1536, 0.688], ["Ta", 0.6769, 0.782, 0.8357], ["O", 0.6776, 0.0352, 0.5345], ["O", 0.2302, 0.7769, 0.7783], ["O", 0.5488, 0.0395, 0.0356], ["Ta", 0.3194, 0.3107, 0.8237], ["Ta", 0.3912, 0.0218, 0.9234], ["O", 0.2463, 0.2498, 0.6938], ["La", 0.0611, 0.4635, 0.8924], ["O", 0.7931, 0.1078, 0.013], ["O", 0.9789, 0.0696, 0.4755], ["O", 0.5229, 0.859, 0.5652], ["O", 0.7231, 0.3934, 0.6348], ["O", 0.4672, 0.9643, 0.7903], ["O", 0.5558, 0.7322, 0.9352], ["La", 0.9751, 0.5305, 0.2362], ["O", 0.4653, 0.3699, 0.7322], ["O", 0.3763, 0.6026, 0.1886], ["Ta", 0.8545, 0.153, 0.8521], ["La", 0.6072, 0.9337, 0.3657], ["La", 0.4934, 0.2515, 0.0979], ["O", 0.8188, 0.8738, 0.4044], ["O", 0.6693, 0.3562, 0.0994], ["O", 0.4025, 0.8841, 0.3014], ["La", 0.5935, 0.6603, 0.1718], ["La", 0.1837, 0.4492, 0.5761], ["O", 0.2341, 0.0888, 0.3657], ["La", 0.2384, 0.6999, 0.328], ["O", 0.2073, 0.7131, 0.5272], ["O", 0.8442, 0.7439, 0.8293], ["La", 0.9031, 0.2921, 0.5247], ["O", 0.9137, 0.5505, 0.4599], ["O", 0.0671, 0.6183, 0.7234], ["O", 0.272, 0.6284, 0.9725], ["O", 0.3355, 0.3515, 0.1853], ["Ta", 0.5561, 0.6981, 0.543], ["Ta", 0.2035, 0.7768, 0.9368], ["O", 0.6248, 0.4663, 0.8609], ["O", 0.9033, 0.8905, 0.1086], ["O", 0.7374, 0.2784, 0.8727], ["O", 0.5995, 0.1668, 0.7204], ["O", 0.6368, 0.8537, 0.1784], ["Ta", 0.3065, 0.001, 0.2452], ["O", 0.7378, 0.6002, 0.0405], ["Ta", 0.6952, 0.9838, 0.0871], ["La", 0.9852, 0.9587, 0.2933], ["O", 0.0101, 0.7355, 0.3265], ["O", 0.731, 0.0606, 0.2331], ["O", 0.9505, 0.7572, 0.5754], ["O", 0.0389, 0.707, 0.9657], ["O", 0.5394, 0.7016, 0.3797], ["O", 0.1617, 0.5119, 0.3544], ["O", 0.9, 0.4078, 0.0697], ["O", 0.9824, 0.2384, 0.8922], ["O", 0.5956, 0.2765, 0.4289], ["Ta", 0.5625, 0.0205, 0.6518], ["O", 0.1804, 0.8962, 0.2247], ["La", 0.8585, 0.5714, 0.6687], ["La", 0.1593, 0.2949, 0.3017], ["La", 0.1781, 0.0969, 0.5731], ["O", 0.0874, 0.9262, 0.6548], ["La", 0.8373, 0.2414, 0.1828], ["O", 0.4321, 0.1977, 0.9073], ["O", 0.1384, 0.4834, 0.1044], ["O", 0.4339, 0.0904, 0.5529], ["Ta", 0.454, 0.2092, 0.4307], ["O", 0.9176, 0.9899, 0.8541], ["O", 0.2541, 0.0619, 0.8519], ["Ta", 0.1073, 0.759, 0.6446], ["O", 0.0317, 0.144, 0.1861], ["O", 0.3317, 0.8718, 0.9902], ["O", 0.3359, 0.3185, 0.4432], ["O", 0.4114, 0.4336, 0.9769], ["O", 0.866, 0.4888, 0.8564], ["O", 0.6822, 0.9181, 0.7367], ["La", 0.4439, 0.5836, 0.8143], ["O", 0.4371, 0.6026, 0.6], ["O", 0.0944, 0.9113, 0.9636], ["Ta", 0.6284, 0.334, 0.7496], ["O", 0.6254, 0.6741, 0.7187], ["O", 0.7465, 0.8776, 0.9654], ["O", 0.1066, 0.2747, 0.4941], ["O", 0.9444, 0.3448, 0.3165], ["O", 0.2602, 0.4655, 0.7828], ["Ta", 0.3045, 0.4886, 0.095], ["O", 0.7259, 0.6797, 0.5239]]}, "structure_after_r2scan": {"lattice_angstrom": [[10.825, -0.365, 0.092], [-0.365, 11.433, 0.362], [0.092, 0.362, 11.827]], "sites_fractional": [["La", 0.1109, 0.1092, 0.0183], ["O", 0.2454, 0.2872, 0.969], ["O", 0.767, 0.6428, 0.2835], ["O", 0.0023, 0.4238, 0.6533], ["La", 0.8787, 0.9533, 0.5988], ["Ta", 0.8515, 0.6877, 0.4108], ["Ta", 0.9278, 0.8426, 0.9539], ["Ta", 0.7553, 0.4338, 0.9853], ["O", 0.3313, 0.088, 0.092], ["O", 0.4697, 0.1583, 0.2736], ["O", 0.8743, 0.1531, 0.6811], ["Ta", 0.6718, 0.7841, 0.8302], ["O", 0.6778, 0.0175, 0.5238], ["O", 0.2376, 0.7877, 0.7764], ["O", 0.565, 0.0276, 0.0253], ["Ta", 0.311, 0.2666, 0.8199], ["Ta", 0.4154, 0.0265, 0.9287], ["O", 0.2285, 0.2378, 0.6856], ["La", 0.0646, 0.4499, 0.8953], ["O", 0.8226, 0.0985, 0.0108], ["O", 0.9855, 0.0667, 0.4609], ["O", 0.4952, 0.8488, 0.5882], ["O", 0.7123, 0.3915, 0.6547], ["O", 0.4697, 0.9737, 0.7937], ["O", 0.5477, 0.7181, 0.9334], ["La", 0.9594, 0.5564, 0.1908], ["O", 0.4506, 0.3549, 0.7354], ["O", 0.3709, 0.6666, 0.1821], ["Ta", 0.8703, 0.1467, 0.8396], ["La", 0.6185, 0.8971, 0.3667], ["La", 0.4536, 0.2879, 0.0847], ["O", 0.826, 0.8607, 0.4109], ["O", 0.6598, 0.3333, 0.1038], ["O", 0.4051, 0.9155, 0.3219], ["La", 0.5848, 0.6569, 0.135], ["La", 0.207, 0.4429, 0.5976], ["O", 0.2312, 0.1153, 0.3481], ["La", 0.2543, 0.7306, 0.3339], ["O", 0.2011, 0.6874, 0.5339], ["O", 0.8403, 0.7447, 0.8325], ["La", 0.8892, 0.3252, 0.5216], ["O", 0.8788, 0.5393, 0.4807], ["O", 0.0601, 0.631, 0.7504], ["O", 0.2634, 0.6286, 0.9703], ["O", 0.3183, 0.3803, 0.2008], ["Ta", 0.5226, 0.6898, 0.5608], ["Ta", 0.2038, 0.7782, 0.9284], ["O", 0.6071, 0.4281, 0.8837], ["O", 0.9021, 0.8944, 0.1013], ["O", 0.7414, 0.2518, 0.8667], ["O", 0.5976, 0.1606, 0.6918], ["O", 0.6289, 0.8454, 0.1789], ["Ta", 0.3179, 0.0292, 0.2487], ["O", 0.7605, 0.5749, 0.0538], ["Ta", 0.7155, 0.9747, 0.0862], ["La", 0.9789, 0.9648, 0.2931], ["O", 0.0051, 0.7252, 0.3282], ["O", 0.7521, 0.0345, 0.2333], ["O", 0.949, 0.748, 0.5797], ["O", 0.03, 0.7086, 0.9877], ["O", 0.4695, 0.7009, 0.413], ["O", 0.1763, 0.5501, 0.2706], ["O", 0.8972, 0.3773, 0.0585], ["O", 0.0134, 0.2291, 0.8756], ["O", 0.6673, 0.2642, 0.4073], ["Ta", 0.5548, 0.0087, 0.6374], ["O", 0.1833, 0.9192, 0.2272], ["La", 0.8478, 0.5739, 0.6814], ["La", 0.1358, 0.3082, 0.2923], ["La", 0.1824, 0.1099, 0.5477], ["O", 0.106, 0.9228, 0.6297], ["La", 0.8118, 0.2414, 0.2081], ["O", 0.4674, 0.2022, 0.8947], ["O", 0.1201, 0.4742, 0.0847], ["O", 0.4398, 0.0866, 0.5305], ["Ta", 0.5018, 0.2145, 0.42], ["O", 0.9147, 0.9834, 0.8455], ["O", 0.2681, 0.0917, 0.8654], ["Ta", 0.1131, 0.7541, 0.6449], ["O", 0.0216, 0.1555, 0.1907], ["O", 0.333, 0.8771, 0.9849], ["O", 0.4002, 0.327, 0.4471], ["O", 0.4405, 0.4993, 0.0461], ["O", 0.8592, 0.4793, 0.8578], ["O", 0.6832, 0.9198, 0.7298], ["La", 0.4392, 0.558, 0.8393], ["O", 0.4103, 0.5801, 0.6338], ["O", 0.0978, 0.9129, 0.9444], ["Ta", 0.6158, 0.3076, 0.7627], ["O", 0.6194, 0.6699, 0.7278], ["O", 0.7375, 0.8618, 0.9682], ["O", 0.1101, 0.3008, 0.4838], ["O", 0.9331, 0.3755, 0.3031], ["O", 0.2509, 0.4316, 0.7951], ["Ta", 0.2835, 0.5292, 0.1285], ["O", 0.6927, 0.6848, 0.5161]]}, "run_times": ["r²SCAN and HSE06 on the channel's crystal in our DFT code (4 atoms): 11 s on 16 vCPUs (Intel Xeon).", "melt, quench and vibrations of the glass with PET-MAD, 6 runs (96 atoms): 707 to 2,110 s each on 4 vCPUs (AMD EPYC, Intel Xeon).", "r²SCAN relaxation of the glass in our DFT code, 6 runs (96 atoms): 249 to 568 s each on 16 vCPUs (AMD EPYC).", "levels of the glass in our DFT code, once with HSE06 and twice with dielectric-dependent PBE0, 6 runs (96 atoms): 239 to 573 s each on 16 vCPUs (AMD EPYC, Intel Xeon).", "melt and quench of the insulator on the channel with PET-MAD, 10 runs (279 atoms): 656 to 1,798 s each on 16 vCPUs (AMD EPYC, Intel Xeon).", "r²SCAN relaxation of the stack in our DFT code, 10 runs (369 atoms): 472 to 1,297 s each on 16 vCPUs (AMD EPYC, Intel Xeon)."]}